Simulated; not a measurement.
{"formula": "Y3Mg3CuZnAl", "space_group": "P-6", "property": "relaxed structure and formation energy", "method": {"name": "r²SCAN", "program": "dft", "known_error": "On alloys and other crystals with few anions or none in our tests, it missed measured formation enthalpies by 0.05 eV per atom and volumes by 1.5% on average. Its competing phases and elements may have used one too. Put on one zero, their energies agreed within 0.13 meV per atom in nine of ten, but about one magnetic run in fifty ended in another state."}, "notes": ["A learned potential took the relaxation's first steps, and DFT finished it. No distortion of lower symmetry was looked for, except any that an order of spins or orbitals brings, so the crystal may be unstable against one.", "The hull is built from a list of measured and predicted phases of these elements, in the same method. Most of those were relaxed by a learned potential and then loosely by DFT, which in a few left the potential's cell as it was.", "In our tests the cohesive energies of 22 transition metals missed by 0.4 eV per atom on average, and a compound carries its elements' errors in proportion.", "The states at the Fermi level are averaged over about 0.1 eV.", "Our list of phases has no other structure of this formula, so none was compared."], "values": {"formation_energy_eV_per_atom": -0.303, "energy_above_hull_meV_per_atom": 3, "cohesive_energy_eV_per_atom": 3.24, "band_gap_eV": 0.0, "states_at_fermi_level_per_eV_per_atom": 0.59, "unenhanced_sommerfeld_coefficient_mJ_per_K2_per_mol_of_atoms": 1.39, "density_g_per_cm3": 4.05, "volume_Å3_per_atom": 22.56, "magnetic_order": "none", "dimensions_of_bonding": 3, "is_polar": false, "nearest_neighbours_Å": {"Mg–Cu": 2.75, "Mg–Al": 2.92, "Mg–Zn": 2.92, "Y–Zn": 3.06}, "neighbours": {"Y": "2 Zn at 3.06 Å, 1 Cu at 3.07 Å, 2 Al at 3.11 Å and 6 Mg (2 at 3.36, 2 at 3.37 and 2 at 3.39 Å)", "Mg": "2 Cu at 2.75 Å, 1 Al at 2.92 Å, 1 Zn at 2.92 Å, 2 Mg at 3.13 Å and 6 Y (2 at 3.36, 2 at 3.37 and 2 at 3.39 Å)", "Cu": "6 Mg at 2.75 Å and 3 Y at 3.07 Å", "Zn": "3 Mg at 2.92 Å and 6 Y at 3.06 Å", "Al": "3 Mg at 2.92 Å and 6 Y at 3.11 Å"}, "shortest_distances_of_other_pairs_Å": {"Y–Y": 3.89}, "lowest_mixture_of_other_formulas": [{"formula": "Y3Mg3CuZn2", "space_group": "P-62m", "share_of_atoms": 0.4, "formation_energy_eV_per_atom": -0.284, "structure_is_from": "OQMD"}, {"formula": "YMg2", "space_group": "P6_3/mmc", "share_of_atoms": 0.2, "formation_energy_eV_per_atom": -0.108, "structure_is_from": "the Materials Project"}, {"formula": "YCuAl", "space_group": "P-62m", "share_of_atoms": 0.2, "formation_energy_eV_per_atom": -0.483, "structure_is_from": "the Materials Project"}, {"formula": "Y3Mg3ZnAl2", "space_group": "P-62m", "share_of_atoms": 0.2, "formation_energy_eV_per_atom": -0.367, "structure_is_from": "OQMD"}], "energy_above_that_mixture_meV_per_atom": 3}, "structure": {"cell": {"a": 7.514, "c": 4.152}, "sites": [["Y", "3j", 0.0054, 0.4106, 0], ["Mg", "3k", -0.0007, 0.7595, 0.5], ["Cu", "1a", 0, 0, 0], ["Zn", "1d", "1/3", "2/3", 0.5], ["Al", "1f", "2/3", "1/3", 0.5]], "relaxed_in": "r²SCAN", "before_relaxation": {"source": "a calculated one from the Open Quantum Materials Database", "space_group": "P-6", "cell": {"a": 7.524, "c": 4.121}, "sites": [["Y", "3j", 0.005, 0.4104, 0], ["Mg", "3k", 0.0005, 0.7589, 0.5], ["Cu", "1a", 0, 0, 0], ["Zn", "1d", "1/3", "2/3", 0.5], ["Al", "1f", "2/3", "1/3", 0.5]]}}, "notes_on_the_results": {"notes": ["The formation energy is relative to hcp Y (ferromagnetic in r²SCAN, unlike the real metal; the moments lower that metal by about 40 meV per Y atom), hcp Mg, fcc Cu, hcp Zn and fcc Al.", "No lower state came from starting with parallel or opposed spins."]}, "run_times": {"relaxation_and_ground_state": ["The learned potential PET-MAD, first guess at the structure, which DFT may not use (9 atoms): 10 s on 4 vCPUs (Intel Xeon).", "r²SCAN single point, 8 runs (9 atoms): from 14 s (225 k-points, light settings) to 35 s (588 k-points) on 4 vCPUs (AMD EPYC), summing to 3.4 min.", "r²SCAN single point, 5 runs (spin-polarised, light settings): from 14 s (9 atoms, 225 k-points) to 46 s (18 atoms, 162 k-points) on 16 vCPUs (AMD EPYC), summing to 2.5 min.", "r²SCAN relaxation (9 atoms, 225 k-points, 6 steps): 13 s on 16 vCPUs (AMD EPYC).", "r²SCAN single point with band energies (9 atoms, 270 k-points, bands at 142 k-points): 9 s on 16 vCPUs (AMD EPYC).", "Together these used 60 vCPU-minutes."]}}